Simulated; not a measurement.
{"formula": "LiMnIO6", "space_group": "P312", "property": "Bader charges", "method": {"name": "r²SCAN, with Bader's analysis of the density", "program": "our DFT code", "known_error": "In our tests on over 100 crystals, our DFT code's and VASP's mean charges of an element differed by 0.01 e in the median, and by about 0.3 e at most, in perchlorates, where our DFT code's match a calculation with all the electrons."}, "notes": ["A Bader charge is not an oxidation state: in a salt it's usually smaller, and in an alloy it also counts how the atoms share the space.", "Our own script averages the atoms' charges, and gives any maximum of the density on a bond between two like atoms of a non-metal or metalloid to those atoms.", "The values leave out spin–orbit coupling.", "The remaining notes are on the crystal's structure and ground state.", "r²SCAN can choose the wrong magnetic order, or give one to a crystal that really has none."], "caution": "The crystal's structure or ground state is in some doubt; see the notes after the results.", "structure": {"cell": {"a": 4.964, "c": 4.699}, "sites": [["Li", "1a", 0, 0, 0], ["Mn", "1d", "1/3", "2/3", 0.5], ["I", "1f", "2/3", "1/3", 0.5], ["O", "6l", 0.3666, 0.0014, 0.7213]], "relaxed_in": "r²SCAN", "starting_structure": "a calculated one, made by putting other elements into a structure from the Materials Project or the Crystallography Open Database and relaxing it with the learned potential PET-OMat"}, "values": {"mean_charges_e": {"Li": 0.93, "Mn": 1.99, "I": 3.6, "O": -1.09}, "mean_basin_volumes_Å3": {"Li": 3.6, "Mn": 6.7, "I": 8.5, "O": 13.6}}, "ground_state": {"method": "r²SCAN", "program": "our DFT code", "energy_above_hull_meV_per_atom": 18, "magnetic_order": "antiferromagnetic"}, "notes_on_the_results": {"notes": ["The remaining notes are on the crystal's structure and ground state.", "Without a U, the gap in r²SCAN of a compound with moments on an open d shell can be several times too narrow."]}, "run_times": {"this_property": ["Our DFT code, r²SCAN single point with Bader charges (18 atoms, 256 k-points, spin-polarised): 50 s on 16 vCPUs (Intel Xeon)."]}}